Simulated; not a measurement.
{"formula": "Sc3Ru2Ir", "space_group": "P-3m1", "property": "optical response and colour of a metal", "method": {"name": "r²SCAN", "program": "dft", "known_error": "In our tests on 21 metals, its reflectance near 633 nm missed the measured one by 4 percentage points in the median, but by 19 to 28 in copper, TiN and AuAl₂, and in an earlier test by 38 in VN."}, "notes": ["The spectrum is that of independent particles, without local fields or spin–orbit coupling. The free electrons' damping isn't calculated, but taken as 0.1 eV. The transitions between bands are smeared by 0.1 eV, and their lifetimes, which would smooth peaks and dips, are left out.", "A reflectance is a flat surface's at normal incidence, and the colour is that of its mirror reflection in daylight. They and ε are means over polarisations. The film is free-standing and has that mean ε, and the sunlight is AM1.5G. The sphere is far smaller than the wavelength, and a value for a range is a mean over photon energy. The dip is the lowest clear local minimum from 390 to 750 nm, and its place is only rough.", "The lowest plasmon is taken as the first energy at which ε₁ rises through zero with an ε₂ under 2, or under 5 if that zero is sharp. The strongest peak of energy loss can lie far higher. Over 8 eV ε₁ often grazes zero, so the plasmon can be many eV wide, and another zero could have counted. Its energy hasn't been tested against measurement."], "caution": "The crystal's structure or ground state is in some doubt; see the notes after the results.", "values": {"unscreened_plasma_energy_of_free_electrons_eV": 6.74, "least_unscreened_plasma_energy_over_polarisations_eV": 6.68, "polarisation_of_plasmon_and_onset": "none, as they are those of the mean ε", "lowest_plasmon_eV": 11.54, "interband_onset_eV": null, "reflectance_percent": {"450 nm": 39, "550 nm": 44, "633 nm": 40, "650 nm": 39}, "permittivity_at_633_nm": {"ε1": 4.3, "ε2": 12}, "dip_in_reflectance": {"wavelength_nm": 700, "reflectance_percent": 36}, "interband_ε2": {"0.5 eV": 25, "0.75 eV": 8.1, "1 eV": 3.3, "1.25 eV": 6.1, "1.5 eV": 5.9, "2 eV": 11, "3 eV": 12, "5 eV": 14}, "colour_CIELAB": {"L*": 71, "a*": -4, "b*": 3, "C*": 5}, "sunlight_absorbed_by_an_opaque_piece_percent": 41, "daylight_through_a_10_nm_film_percent": 33, "width_of_hyperbolic_range_eV": 0.0, "absorption_of_a_small_sphere_in_water_um2_per_um3": {"400 to 700 nm": 15, "700 to 1350 nm": 10}, "mean_interband_ε2_from_800_to_2500_nm": 8.0}, "structure": {"cell": {"a": 4.522, "c": 11.068}, "sites": [["Sc", "2c", 0, 0, 0.2479], ["Sc", "2d", "1/3", "2/3", 0.0816], ["Sc", "2d", "1/3", "2/3", 0.5837], ["Ru", "1a", 0, 0, 0], ["Ru", "1b", 0, 0, 0.5], ["Ru", "2d", "1/3", "2/3", 0.8322], ["Ir", "2d", "1/3", "2/3", 0.3339]], "relaxed_in": "r²SCAN", "starting_structure": "a guess, made by putting other elements into another crystal's structure, and relaxing or resizing it with learned potentials"}, "ground_state": {"method": "r²SCAN", "program": "dft", "energy_above_hull_meV_per_atom": 0, "magnetic_order": "none"}, "notes_on_the_results": {"notes": ["The free electrons' plasma energy is 6.74 eV (6.8 across c and 6.7 along c). The mean ε₁ first rises through zero at 1.69 eV, but with an ε₂ of 7.6 that is too damped to count as a plasmon. The lowest zero that is sharp, or has little loss, is the plasmon at 11.54 eV.", "Up to 8 eV, the mean ε₂ of the transitions between bands has a local peak of 21 at 4.2 eV. It is already over 1 at 0.3 eV, the lowest energy that is looked at, so no onset is given. A clear window, in which it stays under 1 just above the plasmon, is looked for only where the plasmon lies under 5 eV.", "Between 0.5 and 5 eV, a small sphere of it in water absorbs with its most prominent peak at 1.60 eV, where its cross-section for each volume is 24 μm² per μm³ and ε is −3.1 + 7.1i. By 5 eV that cross-section has risen further, to 36. The sphere's plasmon needs ε₁ near −3.5 and a small ε₂.", "The remaining notes are on the crystal's structure and ground state.", "Learned potentials relaxed some other structures of this formula and put them higher, and DFT didn't calculate them, so one may still be lower."]}, "run_times": {"this_property": ["r²SCAN single point with independent-particle optics (12 atoms, 400 k-points, 203 bands, k·p interpolation between the k-points): 3.1 min on 4 vCPUs (AMD EPYC)."]}}